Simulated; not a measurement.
{"formula": "Ti3Zn4Ga2", "space_group": "C2/m", "property": "plasma frequency and Fermi velocity", "method": {"name": "r²SCAN", "program": "The DFT code and BoltzTraP2 26.3.1", "known_error": "In our tests on 28 metals, its plasma frequencies missed the measured ones by 13% in the median and were mostly too high, most of all in the magnets Fe and FeSn, at 1.7 and 2.6 times the measured."}, "notes": ["BoltzTraP2 interpolated the bands from 457 irreducible k-points. The sums over the Fermi surface are at 300 K, without spin–orbit coupling. The plasma frequency is Drude's, unscreened. All electrons are taken to have one mean free path λ, which isn't calculated. Correlations that make electrons heavier are left out."], "structure": {"cell": {"a": 9.363, "b": 4.202, "c": 7.85, "beta": 119.09}, "sites": [["Ti", "2a", 0, 0, 0], ["Ti", "4i", 0.3321, 0, 0.3341], ["Zn", "4i", 0.0521, 0, 0.3874], ["Zn", "4i", 0.2764, 0, 0.9459], ["Ga", "4i", 0.39, 0, 0.7241]], "relaxed_in": "r²SCAN", "starting_structure": "a calculated one from the Alexandria database"}, "values": {"plasma_frequency_eV": 3.13, "rms_fermi_velocity_1e5_m_per_s": 3.45, "resistivity_times_mean_free_path_1e-16_ohm_m2": 18.7, "lowest_plasma_frequency_eV": 2.16, "highest_plasma_frequency_eV": 4.32, "resistivity_times_mean_free_path_along_best_axis_1e-16_ohm_m2": 11.1, "resistivity_times_mean_free_path_along_worst_axis_1e-16_ohm_m2": 30.9}, "ground_state": {"method": "r²SCAN", "program": "dft", "energy_above_hull_meV_per_atom": 34, "magnetic_order": "none"}, "notes_on_the_results": {"notes": ["The plasma frequency is 4.32 eV at 2° from [101], 2.43 at 13° from [10−1] and 2.16 along b, with a root mean square of 3.13. On their own k-mesh, these sums have 0.47 states per eV and atom at the Fermi level.", "The resistivity times λ is 11.1 × 10⁻¹⁶ Ω m² at 19° from the normal to the bc plane, 26.7 at 19° from c and 30.9 along b, with a harmonic mean of 18.7."]}, "run_times": {"this_property": ["r²SCAN single point with band energies, 3 runs (9 atoms, 375 k-points): from 22 s (bands at 320 k-points) to 26 s (bands at 457 k-points) on 16 vCPUs (Intel Xeon), summing to 74 s.", "BoltzTraP2, band interpolation and Boltzmann transport, 2 runs (9 atoms, 6 bands): 3 s (164 irreducible k-points) and 4 s (457 irreducible k-points) on 4 vCPUs (Intel Xeon).", "Together these used 20 vCPU-minutes."]}}